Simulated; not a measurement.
{"formula": "Cu3PSe2S2", "space_group": "Pmn2_1", "property": "point defect", "of": {"defect": "interstitial Cu"}, "method": {"name": "DD-RSH-CAM supercell at one k-point, with the atoms held where r²SCAN left them after a search in PBEsol, and corrected for its size", "program": "VASP 6.6.1, with our DFT code for the band gap and the permittivities, and pydefect 0.10.1 for the correction"}, "notes": ["Charges from +3 to −1 were calculated, in a supercell of 64 atoms whose images lie 11.6 Å apart. There, at one mean-value k-point, away from Γ, VASP relaxed ten defect structures with PBEsol, and then, with r²SCAN, the best at each charge that the defect held. A relaxation stops, often at its first step in the second functional, once it is predicted to gain under 4 meV more in the first or 8 meV in the second, and that gain is counted. One that runs out of steps may have up to 50 meV left. The size correction (after Kumagai and Oba) uses a static permittivity of 11.4 to 11.8 by axis.", "Where Cu has a partly filled d or f shell, its levels are less sure, since its structures and spins come from semilocal functionals, and a hybrid too can misplace such a shell.", "Only its likeliest places were calculated, so a lower one may have been missed. Only the nearest neighbours are listed, so longer bonds may be left out.", "The remaining notes are on the crystal's structure and ground state.", "r²SCAN puts Cu's and Ag's filled d levels too high, so such a compound's gap is typically 0.6 to 1.1 eV too narrow, and can close."], "caution": "Some of these results are doubtful; see the notes after them.", "values": {"host_band_gap_eV": 1.77, "stable_charges": [1, -1], "transition_levels": [{"charges": "+1/-1", "above_valence_band_eV": 1.34, "below_conduction_band_eV": 0.42}]}, "structure": {"cell": {"a": 7.371, "b": 6.509, "c": 6.238}, "sites": [["Cu", "2a", 0, 0.1721, 0], ["Cu", "4b", 0.2476, 0.3406, 0.4621], ["P", "2a", 0, 0.8188, 0.492], ["Se", "2a", 0, 0.1435, 0.6127], ["Se", "2a", 0, 0.8241, 0.1311], ["S", "4b", 0.2348, 0.6623, 0.6016]], "relaxed_in": "r²SCAN", "starting_structure": "a calculated one from the Materials Project"}, "ground_state": {"method": "r²SCAN", "program": "our DFT code", "energy_above_hull_meV_per_atom": 19, "magnetic_order": "none"}, "notes_on_the_results": {"notes": ["VASP then ran DD-RSH-CAM on three of the defect's structures and on the perfect cell, with the atoms held. Those are the states that were stable in r²SCAN or might become so, with any other spin that lay lowest in PBEsol but that neither of the two could hold, and the hybrid hasn't tested any other charge. The valence-band top is the perfect cell's highest level, moved by r²SCAN's step from its k-point to the true top, and the gap of 1.8 eV is DD-RSH-CAM's by our DFT code. DD-RSH-CAM's share of exact exchange falls from 100% at short range to 10% at long range, which is the inverse of the crystal's electronic permittivity, and is half way between at 0.4 Å. In our tests DD-RSH-CAM gives Cu₂O its measured gap, but makes those of CuCl, CuBr and CuI 0.5 to 0.8 eV too wide.", "As the Fermi level rises through the gap, the defect's charge goes from +1 to −1. (+1/−1) lies 1.34 eV above the valence-band top and 0.42 eV below the conduction-band bottom. It takes more than one electron at once (negative U), and there the charge 0 lies 0.27 eV higher.", "Counting from the valence-band top, the study from r²SCAN's energies, in HSE06's gap of 1.6 eV, has (+1/0) at 0.86 eV; (0/−1) at 1.06 eV. That puts (+1/0) 0.71 eV and (0/−1) 0.51 eV below HSE06's conduction-band bottom.", "At a charge of +1, it has 3 Se at 2.45 to 2.83 Å, 1 S at 2.47 Å, 3 Cu at 2.48 to 2.65 Å and 1 P at 2.56 Å. At a charge of −1, it has 1 S at 2.20 Å, 2 Se at 2.34 to 2.53 Å, 2 Cu at 2.48 to 2.65 Å and 1 P at 2.48 Å, and one S atom has moved 0.9 Å off its site.", "At a charge of −1, DD-RSH-CAM leaves a force of 1.0 eV/Å, net of any in the perfect cell, on an atom, so that state might gain up to some tenths of an eV by relaxing."], "on_the_method": {"known_error": "This sort of defect wasn't checked systematically, but donors' levels deeper than 0.1 eV were 0.4 eV from measured ones on average, and anion vacancies' 0.2 eV."}}, "run_times": {"this_property": ["Our DFT code, r²SCAN DFPT permittivity and Born charges with their ground state (16 atoms, 96 k-points, 504-point k-mesh for the density and further k-points of its own for the field's response): 3.9 min on 16 vCPUs (AMD EPYC).", "Our DFT code, RPA@r²SCAN dielectric matrix at one q-point with its ground state (16 atoms, 2 k-points, 1,248 empty bands, 150 eV screening cutoff): 22 s on 16 vCPUs (AMD EPYC).", "Our DFT code, DD-RSH-CAM single point (16 atoms, 54 k-points): 2.1 min on 16 vCPUs (Intel Xeon).", "Our DFT code, DD-RSH-CAM's screened stand-in single point with band energies (16 atoms, 54 k-points, bands at 3 k-points): 4.5 min on 16 vCPUs (Intel Xeon).", "Our DFT code, r²SCAN single point (16 atoms, 36 k-points): 16 s on 4 vCPUs (Intel Xeon Platinum 8488C).", "Our DFT code, HSE06 single point with band energies (16 atoms, 54 k-points, bands at 3 k-points): 4.8 min on 16 vCPUs (Intel Xeon).", "Our DFT code, r²SCAN single point with band energies (16 atoms, 64 k-points, bands at 4 k-points): 5 s on 16 vCPUs (AMD EPYC).", "Our DFT code, r²SCAN DFPT Γ-point phonons, permittivity and Born charges with their ground state (16 atoms, 96 k-points, 504-point k-mesh for the density and further k-points of its own for the field's response): 4.5 min on 16 vCPUs (AMD EPYC).", "pydefect, finite-size charge corrections, 20 runs: 1 to 4 s each on 4 vCPUs, summing to 46 s.", "Its runs, timed or not, include those on the perfect crystal, and the semilocal search for the defect's structures."]}}